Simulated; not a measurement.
{"material": "amorphous Ga₂O₃", "defect": "Mg in place of Ga", "method": "These results are calculated by density functional theory, in the hybrid HSE06 unless a key names another functional. The film is modelled by 6 periodic cells, with no surface, which were chosen from 8 for a low energy and a wide gap. First the learned potential PET-MAD-S 1.6 quenched them from the melt at about 50 K/ps, with springs to keep hot anions from pairing. r²SCAN then aged each by keeping whichever of over 100 local disturbances lowered it, and r²SCAN+rVV10 relaxed it to zero stress. Plain r²SCAN then relaxed its atoms once more. Each site is a random Ga atom of a cell. The film only relaxes about the defect, and isn't melted or annealed with it, so an impurity that was there during growth may be bonded otherwise. Our plane-wave PAW DFT code relaxed each charge at fixed volume and spin, first in r²SCAN (500 eV) from distorted starts and from the neighbouring charges' structures, and then in HSE06 (450 eV) from the best of those, at the k-point (¼, ¼, ¼), with Γ too for the band edges. Spin–orbit coupling and zero-point motion are left out. Charged cells have Kumagai and Oba's correction, and vertical levels that of Gake et al., both in our own code, with the film's dielectric constants from perturbation theory in r²SCAN, at Γ in one to three of its cells.", "known_error": "In our tests, mostly on vacancies, H and main-group guests in oxides and nitrides, a site's thermodynamic level in HSE06 moved by 0.05 eV in VASP at the same structures (root mean square), by 0.2 in a cell four times as large, and by 0.2 with 60% more starts, which moved a mean of six sites by 0.1. Most hardly moved, and a few by 1 eV or more. Those starts moved HSE06's vertical levels by 0.4 eV, and formation energies in both HSE06 and r²SCAN by 0.2, apart from two sites in Si₃N₄. Where we compared them, HSE06's gaps of such cells lay from about 1.5 eV under measured ones (SiO₂ and AlN) to about 1 over (Nb₂O₅), so whether a level near an edge is in a real film's gap isn't settled.", "check_against_measurements": "In HSE06, eleven vertical levels in amorphous oxides were 0.9 eV from measured absorption, photoemission and detrapping energies (root mean square), which misses our bar of 0.6, though an absorption also has the attraction that these leave out. The error in a change was 1.2 eV, against 2.1 for predicting none. HSE06's thermodynamic levels in two silicate glasses failed against redox potentials in melts: under 80% of pairs were in order, and changes were worse than predicting none. A melt compensates each charge and these cells don't, and the errors follow the defect's charge, by about 1 eV for each unit.", "definitions": "A level is the Fermi level at which two relaxed charges are equal in energy, whatever barrier lies between them. A vertical level keeps the atoms of its first charge, and has no attraction between electron and hole. Each method's edges are its own highest filled and lowest empty levels of the same cell with nothing added. They can be tail states, and they and the film's own traps can lie on the miscoordinated atoms that a fast quench leaves. U is the level at which a charge gains an electron less that at which it loses one. It is given only at sites where every carrier is on or beside the defect, and the spin on the Mg changes in both steps with no bond between anions made or broken, so its mean needn't be the difference of the mean levels. A carrier counts as spread if under about half of it lies in a sphere of 15 atoms' volume. So small a cell can't hold a shallow, hydrogen-like state. A state with no unpaired electron is spin-restricted. Each method has its own state of each charge, which is the lowest that it found, except that one with a spread carrier has to be 0.7 eV lower to count, and one with a carrier trapped elsewhere 0.5 eV. Charges that weren't tried can be lower, as the film itself can trap further carriers. A bond is any contact within 0.45 Å of the covalent radii's sum that no third atom bridges at over 80°. Formation energies have the Fermi level at the method's own valence edge, and exchange atoms with hcp Mg and α-Ga. They leave out what the glass itself gained, where undoing the defect shows a gain. If the Mg held all the change, its formal valence would be the charge plus 3. An atom's spin or share is that in its Voronoi cell.", "charges_tried": ["0", "−1"], "site": "4 of 6", "place_angstrom": [3.6, 7.51, 6.93], "bonds_of_the_Ga_that_was_there_in_r2scan": "O at 1.80, O at 1.82, O at 1.83, O at 1.84 Å", "the_host_cells_atoms_by_number_of_bonds_in_r2scan": {"Ga": {"4": 15, "5": 23, "6": 4}, "O": {"3": 53, "4": 10}}, "structure_before_relaxing_made_from_the_r2scan_host": {"lattice_angstrom": [[10.569, -0.073, -0.268], [-0.071, 10.594, 0.08], [-0.266, 0.076, 10.57]], "positions_angstrom": {"Ga1": [5.75, 8.42, 4.75], "Ga2": [0.6, 3.63, 4.98], "Ga3": [1.84, 9.27, 3.07], "Ga4": [6.19, 9.57, 7.2], "Ga5": [1.08, 9.78, 0.24], "Ga6": [9.38, 9.26, 2.07], "Ga7": [5.06, 2.81, 3.34], "Ga8": [3.12, 1.49, 0.92], "Ga9": [7.86, 6.61, 6.37], "Ga10": [5.91, 2.19, 6.37], "Ga11": [7.28, 0.48, 4.23], "Ga12": [10.01, 6.97, 4.43], "Ga13": [1.47, 3.83, 9.96], "Ga14": [7.93, 7.07, 0.19], "Ga15": [7.8, 3.69, 4.24], "Ga16": [5.35, 0.47, 9.79], "Ga17": [3.54, 5.74, 9.87], "Ga18": [9.54, 4.31, 1.7], "Ga19": [6.12, 4.52, 1.06], "Ga20": [9.98, 2.07, 9.99], "Ga21": [9.15, 9.82, 6.56], "Ga22": [0.94, 1.61, 7.55], "Ga23": [0.95, 8.21, 8.66], "Ga24": [3.84, 2.69, 8.31], "Ga25": [8.58, 10.05, 9.67], "Ga26": [7.16, 2.46, 9.34], "Ga27": [0.76, 6.53, 0.89], "Ga28": [4.34, 7.13, 2.34], "Ga29": [9.33, 5.62, 9.03], "Ga30": [4.71, 10.16, 2.38], "Ga31": [2.49, 4.43, 2.23], "Ga32": [7.83, 1.65, 1.48], "Ga33": [2.11, 6.01, 4.49], "Ga34": [7.45, 6.41, 3.06], "Ga35": [10.12, 1.03, 3.78], "Ga36": [4.97, 4.96, 5.73], "Ga37": [6.31, 5.44, 8.51], "Ga38": [8.95, 3.47, 7.28], "Ga39": [2.84, 1.27, 5.24], "Ga40": [1.12, 9.18, 5.79], "Ga41": [4.0, 8.6, 9.93], "O42": [0.43, -0.04, 6.88], "O43": [8.92, 7.64, 2.99], "O44": [-0.41, 0.32, 0.46], "O45": [7.54, 6.81, 8.97], "O46": [5.89, 4.25, 4.35], "O47": [6.12, 6.02, 6.78], "O48": [4.56, 4.07, 2.01], "O49": [2.29, 5.37, 0.38], "O50": [9.59, 3.0, 3.75], "O51": [5.73, 6.98, 3.63], "O52": [3.86, 1.63, 9.93], "O53": [7.19, 0.71, 10.33], "O54": [4.38, 1.34, 2.3], "O55": [2.17, 10.56, 1.52], "O56": [2.04, 2.95, 1.13], "O57": [0.43, 5.53, 5.16], "O58": [4.7, 8.76, 6.19], "O59": [2.31, 4.08, 4.12], "O60": [7.86, 4.58, 2.51], "O61": [4.3, 7.1, 0.54], "O62": [6.68, 6.37, 1.3], "O63": [6.91, 2.1, 3.29], "O64": [10.26, 9.3, 9.02], "O65": [3.53, 6.12, 5.72], "O66": [3.68, 8.76, 2.95], "O67": [2.22, 9.07, 9.74], "O68": [0.75, 8.31, 1.51], "O69": [6.37, 0.44, 5.93], "O70": [5.17, 9.58, 8.74], "O71": [8.52, 0.3, 2.54], "O72": [7.92, 9.82, 7.95], "O73": [8.43, 8.77, 0.51], "O74": [5.74, 1.76, 8.3], "O75": [0.14, 10.06, 3.44], "O76": [9.33, 5.82, 0.39], "O77": [2.75, 1.69, 7.1], "O78": [1.07, 1.89, 9.39], "O79": [8.8, 1.91, 8.52], "O80": [5.22, 4.94, 9.88], "O81": [4.89, 3.67, 7.04], "O82": [0.3, 6.75, 9.53], "O83": [6.77, 2.88, 0.52], "O84": [4.49, 2.01, 4.93], "O85": [3.97, 7.07, 8.64], "O86": [7.25, 8.35, 5.93], "O87": [0.05, 3.09, 6.8], "O88": [1.87, 8.08, 7.09], "O89": [2.86, 4.19, 8.85], "O90": [5.04, 9.78, 0.63], "O91": [2.44, 10.11, 4.85], "O92": [8.91, 0.4, 5.08], "O93": [0.57, 5.19, 2.26], "O94": [6.11, 9.78, 3.55], "O95": [9.38, 2.64, 0.97], "O96": [9.92, 8.24, 5.85], "O97": [7.6, 4.12, 8.68], "O98": [9.11, 5.48, 7.18], "O99": [8.26, 5.86, 4.7], "O100": [1.15, 1.82, 4.69], "O101": [10.25, 3.99, 9.39], "O102": [7.62, 3.04, 6.01], "O103": [1.25, 7.81, 4.33], "O104": [2.91, 6.18, 2.83], "Mg105": [3.6, 7.51, 6.93]}}, "gap_in_hse06_ev": 3.67, "gap_in_r2scan_ev": 2.52, "levels": [{"charges": "0/−1", "above_valence_edge_in_hse06_ev": 1.12, "below_conduction_edge_in_hse06_ev": 2.55, "above_valence_edge_in_r2scan_ev": 0.39, "notes_on_hse06": ["Here a carrier lies mainly on the film's atoms beyond the defect's first neighbours at charge 0, in a trap that the film has anyway or that the defect made."]}], "states_in_hse06": [{"charge": "0", "unpaired_electrons": 1, "carriers": "some trapped elsewhere in the film", "lowest_of_the_charges_tried_at_fermi_levels": "below 1.12 eV", "formation_energy_in_r2scan_ev": 0.43, "bonds_of_the_added_Mg": "O at 1.87, O at 1.89, O at 1.91, O at 1.93 Å", "atoms_with_most_spin": [{"atom": "O59", "spin": 0.76, "from_the_added_atom_angstrom": 4.9, "bonds": "Ga at 1.98, Ga at 2.08 Å"}, {"atom": "O100", "spin": 0.19, "from_the_added_atom_angstrom": 6.0, "bonds": "Ga at 1.89, Ga at 1.93, Ga at 1.94 Å"}], "other_minima": [{"uncorrected_energy_over_this_in_hse06_ev": 0.33, "unpaired_electrons": 1}, {"uncorrected_energy_over_this_in_hse06_ev": 0.89, "unpaired_electrons": 1, "carriers": "on or beside the defect"}], "unpaired_electrons_tried_in_either_method": [1], "starts": {"HSE06": 3, "r²SCAN": 8}, "largest_force_ev_per_angstrom": 0.043, "relaxed_positions_of_atoms_that_moved_over_0.15_angstrom": {"Ga33": [2.13, 6.23, 4.61], "O59": [2.3, 3.8, 4.03], "O104": [2.97, 6.01, 3.01]}}, {"charge": "−1", "unpaired_electrons": 0, "lowest_of_the_charges_tried_at_fermi_levels": "above 1.12 eV", "formation_energy_in_r2scan_ev": 0.82, "correction_included_in_hse06_ev": 0.23, "bonds_of_the_added_Mg": "O at 1.88, O at 1.89, O at 1.90, O at 1.91 Å", "unpaired_electrons_tried_in_either_method": [0], "starts": {"HSE06": 1, "r²SCAN": 7}, "largest_force_ev_per_angstrom": 0.036}]}